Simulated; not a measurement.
{"formula": "CsSrMnI6", "space_group": "P1", "property": "band gap", "method": {"name": "HSE06, without phonons or spin–orbit coupling, but for the values that name the coupling", "program": "dft", "known_error": "We have no test on such magnets, and in our tests on 44 magnetic insulators of 3d metals HSE06 missed the measured gap by 0.7 eV on average."}, "notes": ["Those differ slightly, which adds to the error of any difference between the runs, and can by itself fail a check.", "The least direct gap is taken within one spin.", "That is with the moments along c, and is only an estimate, since a magnet's band edges may be other states in the two methods.", "Coordinates of k are in the reciprocal axes of the conventional cell.", "The remaining notes are on the crystal's structure and ground state.", "r²SCAN+U+rVV10 can choose the wrong magnetic order, or give one to a crystal that really has none."], "caution": "The crystal's structure or ground state is in some doubt; see the notes after the results.", "values": {"band_gap_eV": 1.92, "gap_type": "indirect", "valence_top_at": "zone-boundary point k = (0.5, 0, −0.5)", "conduction_bottom_at": "Γ", "least_direct_gap_eV": 1.98, "least_direct_gap_at": "zone-boundary point k = (0.5, 0, −0.5)", "band_gap_with_spin_orbit_eV": 1.87, "sizes_of_the_largest_moments_within_atomic_spheres_μB": {"Mn": 4.56}}, "structure": {"cell": {"a": 8.208, "b": 10.443, "c": 10.484, "alpha": 103.19, "beta": 107.88, "gamma": 102.35}, "sites": [["Cs", "1a", 0, 0, 0], ["Cs", "1a", 0.1024, 0.4967, 0.5715], ["Sr", "1a", 0.6309, 0.4159, 0.0142], ["Sr", "1a", 0.6402, 0.8115, 0.3802], ["Mn", "1a", 0.1748, 0.56, 0.048], ["Mn", "1a", 0.3817, 0.9901, 0.7322], ["I", "1a", 0.0295, 0.3873, 0.179], ["I", "1a", 0.0309, 0.8521, 0.6408], ["I", "1a", 0.1837, 0.3089, 0.8549], ["I", "1a", 0.2164, 0.8063, 0.2659], ["I", "1a", 0.455, 0.2198, 0.6421], ["I", "1a", 0.503, 0.7001, 0.0275], ["I", "1a", 0.5214, 0.0912, 0.0176], ["I", "1a", 0.5474, 0.8014, 0.6659], ["I", "1a", 0.6106, 0.4893, 0.3297], ["I", "1a", 0.7003, 0.1569, 0.498], ["I", "1a", 0.8726, 0.5788, 0.854], ["I", "1a", 0.9394, 0.0734, 0.3604]], "relaxed_in": "r²SCAN+U+rVV10 (U = 1.7 eV on Mn)", "starting_structure": "a calculated one from the Alexandria database"}, "ground_state": {"method": "r²SCAN+U+rVV10", "program": "dft", "energy_above_hull_meV_per_atom": 55, "band_gap_eV": 1.44, "band_gap_with_spin_orbit_eV": 1.39, "magnetic_order": "ferrimagnetic", "kind_of_order_is_decided_in_this_method": false}, "notes_on_the_results": {"notes": ["Both edges belong to the spin of the positive moments.", "The gap with spin–orbit coupling is HSE06's, less the 0.05 eV that the coupling takes from the gap in r²SCAN+U+rVV10 on this structure.", "The remaining notes are on the crystal's structure and ground state.", "The crystal's relaxation began in space group P312 with 9 atoms in the primitive cell, and didn't keep that symmetry.", "The magnetic order is undecided, since the orders that were compared may have ended in different structures or states. Its opposed Mn moments are equal, as in an antiferromagnet, and it counts as ferrimagnetic only because no symmetry relates their sites.", "Against the structure on which the magnetic orders were first compared, the lowest one's relaxation strains the crystal by up to 21.7% and shifts atoms by up to 2.53 Å.", "Its opposed moments are nearly equal and cancel, but no symmetry relates their sites, so its two spins' bands differ."]}, "run_times": {"this_property": ["HSE06 single point with band energies (18 atoms, 12 k-points, bands at 8 k-points, spin-polarised): 6.0 min on 32 vCPUs (Intel Xeon).", "PBEsol+U single point (18 atoms, 4 k-points, spin-polarised): 27 s on 4 vCPUs (Intel Xeon).", "PBEsol+U single point (18 atoms, 4 k-points, spin-polarised): 10 s on 16 vCPUs (Intel Xeon).", "HSE06 single point (18 atoms, 12 k-points, spin-polarised): 12 min on 32 vCPUs (Intel Xeon).", "PBEsol+U search for the lowest filling of the orbitals (18 atoms, 4 k-points, spin-polarised, light settings): 6.2 min on 4 vCPUs (Intel Xeon).", "HSE06 single point with band energies (18 atoms, 12 k-points, bands at 8 k-points, spin-polarised): 13 min on 32 vCPUs (Intel Xeon).", "Together these used 17 vCPU-hours."]}}